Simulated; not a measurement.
{"formula": "Pa7Tl", "space_group": "Fm-3m", "property": "electric field gradients and quadrupole couplings", "method": {"name": "r²SCAN", "program": "dft", "known_error": "In our tests on 74 crystals, 83 quadrupole couplings of various elements lay typically 10% from the measured ones, and within 25% four times in five, though small ones can be far off."}, "notes": ["Nothing at Pa counts as a value, since the f shell may be partly filled, and this calculation can't be relied on for which of its orbitals are filled.", "Vzz at other sites: Tl 0 by symmetry.", "Spin–orbit coupling is left out, which can move the gradients at and beside Pa and Tl. In our tests it moved some heavy elements' by next to nothing, and Bi's in Bi₂Se₃ by over half.", "The remaining notes are on the crystal's structure and ground state.", "Few compounds of Pa have been made, so a missing competing phase is likelier than usual.", "DFT can miss strong correlation in the 5f bands of protactinium, so the real states at the Fermi level may be quite different."], "caution": "Some of these results are doubtful; see the notes after them.", "values": {"sites": null}, "structure": {"cell": {"a": 9.241}, "sites": [["Pa", "4a", 0, 0, 0], ["Pa", "24d", 0, 0.25, 0.25], ["Tl", "4b", 0.5, 0.5, 0.5]], "relaxed_in": "r²SCAN", "starting_structure": "a calculated one from the Alexandria database"}, "ground_state": {"method": "r²SCAN", "program": "dft", "energy_above_hull_meV_per_atom": 10, "magnetic_order": "none"}, "notes_on_the_results": {"notes": ["The gradients are for atoms at rest. Vzz is the tensor's principal value of largest size, in 10²¹ V/m², and η its asymmetry. A site's number counts its element's sites in the structure's order.", "Pa1 has no gradient.", "At Pa2, Vzz = −39.9 along ⟨110⟩ (towards a neighbouring Tl) and η = 0.10.", "At another element's site that isn't called unsure, a coarser mesh of k-points may change the gradient by up to a quarter, or by 0.04 × 10²¹ V/m² where it is small."]}, "run_times": {"this_property": ["r²SCAN single point with electric field gradients, 2 runs (8 atoms, 800 eV cutoff): 3.4 min (1,024 k-points) and 5.0 min (2,000 k-points) on 4 vCPUs (Intel Xeon)."]}}